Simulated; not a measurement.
{"formula": "Ba3GaO4F", "space_group": "I4/mcm", "property": "relaxed structure and formation energy", "method": {"name": "r²SCAN", "program": "dft", "known_error": "On oxides and halides in our tests, it missed measured formation enthalpies by 0.07 eV per atom and volumes by 1% on average. Its competing phases and elements may have used any of our builds. Put on one zero, their energies agreed within 0.13 meV per atom in nine of ten, but about one magnetic run in fifty ended in another state."}, "notes": ["A learned potential took the relaxation's first steps, and DFT finished it. No distortion of lower symmetry was looked for, except any that an order of spins or orbitals brings, so the crystal may be unstable against one.", "The hull is built from a list of measured and predicted phases of these elements, in the same method. Most of those were relaxed by a learned potential and then loosely by DFT, which in a few left the potential's cell as it was.", "A label such as Ba1 counts that element's sites, in the structure's order.", "The formation energy is relative to bcc Ba, α-Ga, O₂ molecules and F₂ molecules.", "Our list of phases has no other structure of this formula, so none was compared.", "The gap in r²SCAN is typically 20 to 30% too narrow, by our tests."], "structure": {"cell": {"a": 7.231, "c": 11.728}, "sites": [["Ba", "4a", 0, 0, 0.25], ["Ba", "8h", 0.1687, 0.6687, 0], ["Ga", "4b", 0, 0.5, 0.25], ["O", "16l", 0.1413, 0.6413, 0.351], ["F", "4c", 0, 0, 0]], "relaxed_in": "r²SCAN", "before_relaxation": {"source": "a guess, made by putting other elements into another crystal's structure, and relaxing or resizing it with learned potentials", "space_group": "I4/mcm", "cell": {"a": 7.245, "c": 11.695}, "sites": [["Ba", "4a", 0, 0, 0.25], ["Ba", "8h", 0.1678, 0.6678, 0], ["Ga", "4b", 0, 0.5, 0.25], ["O", "16l", 0.1415, 0.6415, 0.3509], ["F", "4c", 0, 0, 0]]}}, "values": {"formation_energy_eV_per_atom": -2.958, "energy_above_hull_meV_per_atom": 0, "cohesive_energy_eV_per_atom": 5.31, "band_gap_eV": 4.77, "gap_is_direct": false, "least_direct_gap_eV": 4.8, "density_g_per_cm3": 6.12, "volume_Å3_per_atom": 17.04, "magnetic_order": "none", "dimensions_of_bonding": 3, "is_polar": false, "nearest_neighbours_Å": {"Ga–O": 1.87, "Ba–O": 2.61, "Ba–F": 2.69}, "neighbours": {"Ba1": "2 F at 2.93 Å and 8 O at 3.03 Å", "Ba2": "6 O (2 at 2.61 and 4 at 2.85 Å) and 2 F at 2.69 Å", "Ga": "4 O at 1.87 Å [GaO₄ tetrahedron, angles 101 to 114°]", "O": "1 Ga at 1.87 Å and 5 Ba (1 at 2.61, 2 at 2.85 and 2 at 3.03 Å)", "F": "6 Ba (4 at 2.69 and 2 at 2.93 Å)"}, "shortest_distances_of_other_pairs_Å": {"Ba–Ga": 3.4, "Ba–Ba": 3.45}, "lowest_mixture_of_other_formulas": [{"formula": "Ba4Ga2O7", "space_group": "P2_1/c", "share_of_atoms": 0.722, "formation_energy_eV_per_atom": -2.658, "structure_is_from": "the Materials Project"}, {"formula": "BaF2", "space_group": "Fm-3m", "share_of_atoms": 0.167, "formation_energy_eV_per_atom": -4.183, "structure_is_from": "the Materials Project"}, {"formula": "BaO", "space_group": "Fm-3m", "share_of_atoms": 0.111, "formation_energy_eV_per_atom": -2.759, "structure_is_from": "the Materials Project"}], "energy_above_that_mixture_meV_per_atom": -35}, "notes_on_the_results": {"notes": ["Through its 8 O and 2 F, Ba1 shares faces with 8 Ba, edges with 4 Ba and 4 Ga, and corners with 10 Ba. Through its 6 O and 2 F, Ba2 shares faces with 9 Ba, edges with 2 Ga, and corners with 6 Ba and 2 Ga. Through its 4 O, Ga shares edges with 8 Ba, and corners with 4 Ba.", "The relaxed crystal is itself among the listed phases, one built by analogy with a form of Sr₃GaO₄F.", "No moments survive from a start with parallel spins.", "The band gap is indirect, from the zone-boundary point k = (0.5, 0.5, 0) to Γ. The least direct gap lies at a point near k = (0.43, 0.43, 0). Here k is in the reciprocal axes of the conventional cell."]}, "run_times": {"relaxation_and_ground_state": ["The learned potential PET-MAD, first guess at the structure, which DFT may not use (18 atoms): 11 s on 4 vCPUs (AMD EPYC).", "r²SCAN single point, 2 runs (18 atoms): 9 s (32 k-points, spin-polarised) and 14 s (5×5×5 k-mesh) on 4 vCPUs (AMD EPYC).", "r²SCAN relaxation (18 atoms, 32 k-points, 4 steps): 13 s on 4 vCPUs (AMD EPYC).", "r²SCAN single point with band energies (18 atoms, 32 k-points, bands at 42 k-points): 7 s on 16 vCPUs (AMD EPYC).", "r²SCAN single point with band energies, 2 runs (18 atoms, 32 k-points): 12 s (bands at 17 k-points) and 14 s (bands at 27 k-points) on 4 vCPUs (AMD EPYC).", "Together these used 6.7 vCPU-minutes."]}}